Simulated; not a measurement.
{"formula": "C8H24Cl4N2Pb", "space_group": "Cmc2_1", "property": "refractive index and optical absorption", "method": {"name": "r²SCAN+rVV10 by independent particles, moved to HSE06's gap, without excitons, local fields, phonons or spin–orbit coupling", "program": "dft", "known_error": "In our tests on 54 crystals with direct gaps over 1.2 eV, it missed the refractive index measured below the gap by 3% on average, while Abbe numbers were about a quarter too high, and absorption near the edge was often only half the measured."}, "notes": ["Local fields would lower the index and the absorption most for light polarised perpendicular to its layers. In our tests on four layered semiconductors, that index less the one within the layers was 0.2 to 0.6 too high, so a large birefringence may be half the real one, and a small one many times too small or of the wrong sign. If p, d or f levels of Pb form a band edge, spin–orbit coupling mixes them, which can shrink the spread between polarisations.", "The onsets share the error of HSE06's gap. In our tests on ten halides of Tl or Pb, HSE06 without spin–orbit coupling missed the measured gap by 0.3 eV on average, either way.", "If this is a halide perovskite, its gap with the coupling is far too narrow: in our tests by 0.5 eV with germanium, and in static cubic cells by 1.1 to 2.1 with tin and 1.5 with lead.", "Coordinates of k are in the reciprocal axes of the conventional cell.", "The remaining notes are on the crystal's structure and ground state.", "Without spin–orbit coupling, the gap in r²SCAN+rVV10 of a halide of Tl or Pb is typically about 10% too narrow.", "With spin–orbit coupling a gap in r²SCAN+rVV10 is usually too narrow, so it needn't be nearer the real one than the gap without."], "caution": "Some of these results are doubtful; see the notes after them.", "values": {"refractive_index_at_long_wavelengths": 1.69, "electronic_permittivity": 2.87, "refractive_index_at_589_nm": 1.73, "refractive_index_at_589_nm_by_polarisation": {"along a": 1.7, "along b": 1.74, "along c": 1.74}, "birefringence_at_long_wavelengths": 0.032, "birefringence_at_589_nm": 0.041, "abbe_number": 26, "onset_of_direct_absorption_at_1_per_μm_eV": 4.05, "onset_above_band_gap_eV": 0.02, "onset_of_direct_absorption_at_10_per_μm_eV": 4.7, "direct_absorption_at_589_nm_per_μm": 0, "efficiency_of_an_ideal_solar_cell_0.5_μm_thick_by_direct_absorption_percent": 0.0}, "structure": {"cell": {"a": 27.25, "b": 7.938, "c": 7.722}, "sites": [["N", "8b", 0.0874, 0.1628, -0.0041], ["H", "8b", 0.0503, 0.1766, 0.0081], ["H", "8b", 0.0959, 0.1826, 0.8664], ["H", "8b", 0.0959, 0.0393, 0.0276], ["H", "8b", 0.1021, 0.259, 0.2428], ["H", "8b", 0.1011, 0.4108, 0.0745], ["H", "8b", 0.1789, 0.1349, 0.1116], ["H", "8b", 0.1786, 0.2958, 0.9549], ["H", "8b", 0.1867, 0.3482, 0.3462], ["H", "8b", 0.1844, 0.511, 0.1923], ["H", "8b", 0.228, 0.0553, 0.7779], ["H", "8b", 0.2378, 0.0958, 0.5557], ["H", "8b", 0.236, 0.2636, 0.7045], ["Pb", "4a", 0, 0.2629, 0.567], ["C", "8b", 0.1135, 0.2848, 0.1099], ["C", "8b", 0.1684, 0.2664, 0.0888], ["C", "8b", 0.1965, 0.3808, 0.2127], ["C", "8b", 0.2516, 0.3662, 0.1867], ["Cl", "4a", 0, 0.0475, 0.2637], ["Cl", "4a", 0, 0.4169, 0.8975], ["Cl", "8b", 0.1058, 0.2255, 0.5939]], "relaxed_in": "r²SCAN+rVV10", "starting_structure": "a measured one from the Crystallography Open Database"}, "ground_state": {"method": "r²SCAN+rVV10", "program": "dft", "energy_above_hull_meV_per_atom": 46, "magnetic_order": "none"}, "notes_on_the_results": {"notes": ["Every transition is moved up by 0.46 eV, which makes the least direct gap 4.05 eV, as in HSE06. That is also its band gap, to within 0.02 eV.", "The transition across r²SCAN+rVV10's least direct gap, at a point near k = (0.11, 0.03, 0), is allowed: its Kane energy 2|p|²/m is 2.79 eV, as a mean over polarisations (0.00 along a, 3.3 along b and 5.1 along c). Another strong transition lies only 0.07 eV higher, and isn't counted.", "Some polarisation reaches 1 per μm at 4.05 eV, and at 4.96 eV all of them do, a spread of 0.91 eV. By axis, it is first reached at 4.96 eV along a, 4.05 eV along b and 4.05 eV along c.", "Up to 11 eV, the mean ε₂, smoothed by 0.1 eV, has peaks of 1.0 at 4.9 eV, 2.3 at 6.0 eV and 2.1 at 6.8 eV.", "Spin–orbit coupling, which is left out, narrows the least direct gap by 1.00 eV, and may move the onsets by as much. A solar cell's efficiency could be far from this one."]}, "run_times": {"this_property": ["HSE06 single point with band energies (78 atoms, 9 k-points, bands at 4 k-points): 65 s on 32 vCPUs (AMD EPYC).", "r²SCAN+rVV10 single point with independent-particle optics, 2 runs (78 atoms, 24 k-points): 61 s (1 k-point for the optics, 120 empty bands) and 13 min (196 empty bands, k·p interpolation between the k-points) on 16 vCPUs (AMD EPYC).", "Together these used 4.2 vCPU-hours."]}}